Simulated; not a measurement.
{"formula": "La3Y3Al22", "space_group": "Cm", "property": "electric field gradients and quadrupole couplings", "method": {"name": "r²SCAN", "program": "dft", "known_error": "In our tests on 74 crystals, 83 quadrupole couplings of various elements lay typically 10% from the measured ones, and within 25% four times in five, though small ones can be far off."}, "notes": ["The gradients are for atoms at rest. Vzz is the tensor's principal value of largest size. A coupling is the size of eQVzz/h, for the isotope's tabulated quadrupole moment Q (Stone, IAEA, INDC(NDS)-0833, 2021). A site's number counts its element's sites in the structure's order."], "caution": "Some of these results are doubtful; see the notes after them.", "values": {"sites": {"La1": {"Vzz_1e21_V_per_m2": 2.45, "asymmetry": 0.2, "isotope": "139La", "quadrupole_coupling_size_MHz": 12.2, "highest_NQR_line_MHz": 2.6}, "La2": {"Vzz_1e21_V_per_m2": 2.65, "asymmetry": 0.35, "isotope": "139La", "quadrupole_coupling_size_MHz": 13.2, "highest_NQR_line_MHz": 2.79}, "La3": {"Vzz_1e21_V_per_m2": -1.45, "asymmetry": 0.89, "isotope": "139La", "quadrupole_coupling_size_MHz": 7.21, "highest_NQR_line_MHz": 1.41}, "Y1": {"Vzz_1e21_V_per_m2": 2.64, "asymmetry": 0.18}, "Y2": {"Vzz_1e21_V_per_m2": -1.13, "asymmetry": 0.33}, "Y3": {"Vzz_1e21_V_per_m2": 2.56, "asymmetry": 0.33}, "Al1": {"Vzz_1e21_V_per_m2": 1.37, "asymmetry": 0.96, "Vzz_axis": "at 79° to its shortest bond (to Al)", "isotope": "27Al", "quadrupole_coupling_size_MHz": 4.87, "highest_NQR_line_MHz": 1.3}, "Al2": {"Vzz_1e21_V_per_m2": -1.54, "asymmetry": 0.71, "Vzz_axis": "at 51° to its shortest bond (to Al)", "isotope": "27Al", "quadrupole_coupling_size_MHz": 5.46, "highest_NQR_line_MHz": 1.52}, "Al3": {"Vzz_1e21_V_per_m2": 1.57, "asymmetry": 0.78, "Vzz_axis": "at 77° to its shortest bond (to Al)", "isotope": "27Al", "quadrupole_coupling_size_MHz": 5.58, "highest_NQR_line_MHz": 1.53}, "Al4": {"Vzz_1e21_V_per_m2": 0.37, "asymmetry": 0.3, "Vzz_axis": "at 38° to its shortest bond (to Al)", "isotope": "27Al", "quadrupole_coupling_size_MHz": 1.31, "highest_NQR_line_MHz": 0.387}, "Al5": {"Vzz_1e21_V_per_m2": 1.18, "asymmetry": 0.25, "Vzz_axis": "along b", "isotope": "27Al", "quadrupole_coupling_size_MHz": 4.19, "highest_NQR_line_MHz": 1.24}, "Al6": {"Vzz_1e21_V_per_m2": 1.28, "asymmetry": 1.0, "isotope": "27Al", "quadrupole_coupling_size_MHz": 4.53, "highest_NQR_line_MHz": 1.2}, "Al7": {"Vzz_1e21_V_per_m2": 0.28, "asymmetry": 0.61, "Vzz_axis": "at 59° to its shortest bond (to Al)", "isotope": "27Al", "quadrupole_coupling_size_MHz": 1.01, "highest_NQR_line_MHz": 0.285}, "Al8": {"Vzz_1e21_V_per_m2": 0.62, "asymmetry": 0.07, "Vzz_axis": "at 79° to its shortest bond (to Al)", "isotope": "27Al", "quadrupole_coupling_size_MHz": 2.19, "highest_NQR_line_MHz": 0.655}, "Al9": {"Vzz_1e21_V_per_m2": 1.58, "asymmetry": 0.78, "Vzz_axis": "at 79° to its shortest bond (to Al)", "isotope": "27Al", "quadrupole_coupling_size_MHz": 5.6, "highest_NQR_line_MHz": 1.54}, "Al10": {"Vzz_1e21_V_per_m2": 1.21, "asymmetry": 0.47, "Vzz_axis": "along b", "isotope": "27Al", "quadrupole_coupling_size_MHz": 4.28, "highest_NQR_line_MHz": 1.23}, "Al11": {"Vzz_1e21_V_per_m2": 0.66, "asymmetry": 0.41, "Vzz_axis": "at 82° to its shortest bond (to Al)", "isotope": "27Al", "quadrupole_coupling_size_MHz": 2.35, "highest_NQR_line_MHz": 0.683}, "Al12": {"Vzz_1e21_V_per_m2": 1.54, "asymmetry": 0.79, "Vzz_axis": "at 78° to its shortest bond (to Al)", "isotope": "27Al", "quadrupole_coupling_size_MHz": 5.45, "highest_NQR_line_MHz": 1.49}, "Al13": {"Vzz_1e21_V_per_m2": -1.67, "asymmetry": 0.76, "Vzz_axis": "at 51° to its shortest bond (to Al)", "isotope": "27Al", "quadrupole_coupling_size_MHz": 5.92, "highest_NQR_line_MHz": 1.63}, "Al14": {"Vzz_1e21_V_per_m2": 1.54, "asymmetry": 0.85, "Vzz_axis": "at 75° to its shortest bond (to Al)", "isotope": "27Al", "quadrupole_coupling_size_MHz": 5.46, "highest_NQR_line_MHz": 1.48}, "Al15": {"Vzz_1e21_V_per_m2": 0.6, "asymmetry": 0.25, "Vzz_axis": "along a", "isotope": "27Al", "quadrupole_coupling_size_MHz": 2.12, "highest_NQR_line_MHz": 0.63}, "Al16": {"Vzz_1e21_V_per_m2": 1.23, "asymmetry": 0.23, "Vzz_axis": "along b", "isotope": "27Al", "quadrupole_coupling_size_MHz": 4.38, "highest_NQR_line_MHz": 1.3}, "Al17": {"Vzz_1e21_V_per_m2": 1.61, "asymmetry": 0.76, "Vzz_axis": "at 79° to its shortest bond (to Al)", "isotope": "27Al", "quadrupole_coupling_size_MHz": 5.69, "highest_NQR_line_MHz": 1.57}, "Al18": {"Vzz_1e21_V_per_m2": 0.68, "asymmetry": 0.04, "Vzz_axis": "at 82° to its shortest bond (to Al)", "isotope": "27Al", "quadrupole_coupling_size_MHz": 2.41, "highest_NQR_line_MHz": 0.722}, "Al19": {"Vzz_1e21_V_per_m2": 0.71, "asymmetry": 0.36, "Vzz_axis": "at 82° to its shortest bond (to Al)", "isotope": "27Al", "quadrupole_coupling_size_MHz": 2.51, "highest_NQR_line_MHz": 0.736}, "Al20": {"Vzz_1e21_V_per_m2": 1.55, "asymmetry": 0.82, "Vzz_axis": "at 73° to its shortest bond (to Al)", "isotope": "27Al", "quadrupole_coupling_size_MHz": 5.51, "highest_NQR_line_MHz": 1.5}, "Al21": {"Vzz_1e21_V_per_m2": 1.21, "asymmetry": 0.18, "Vzz_axis": "along b", "isotope": "27Al", "quadrupole_coupling_size_MHz": 4.29, "highest_NQR_line_MHz": 1.28}, "Al22": {"Vzz_1e21_V_per_m2": 0.66, "asymmetry": 0.04, "Vzz_axis": "at 81° to its shortest bond (to Al)", "isotope": "27Al", "quadrupole_coupling_size_MHz": 2.32, "highest_NQR_line_MHz": 0.696}}}, "structure": {"cell": {"a": 16.274, "b": 4.419, "c": 16.26, "beta": 105.08}, "sites": [["La", "2a", 0, 0, 0], ["La", "2a", 0.1865, 0, 0.8141], ["La", "2a", 0.5008, 0, 0.4996], ["Y", "2a", 0.3431, 0, 0.655], ["Y", "2a", 0.6859, 0, 0.314], ["Y", "2a", 0.8435, 0, 0.159], ["Al", "2a", 0.0479, 0, 0.227], ["Al", "2a", 0.095, 0, 0.405], ["Al", "2a", 0.142, 0, 0.5847], ["Al", "2a", 0.1963, 0, 0.1759], ["Al", "2a", 0.1998, 0, 0.0156], ["Al", "2a", 0.273, 0, 0.4522], ["Al", "2a", 0.3277, 0, 0.3069], ["Al", "2a", 0.3585, 0, 0.0088], ["Al", "2a", 0.4129, 0, 0.8583], ["Al", "2a", 0.4888, 0, 0.3008], ["Al", "2a", 0.4912, 0, 0.1416], ["Al", "2a", 0.5453, 0, 0.7268], ["Al", "2a", 0.5932, 0, 0.9073], ["Al", "2a", 0.6406, 0, 0.09], ["Al", "2a", 0.6944, 0, 0.6703], ["Al", "2a", 0.6997, 0, 0.5096], ["Al", "2a", 0.7732, 0, 0.9554], ["Al", "2a", 0.8274, 0, 0.8038], ["Al", "2a", 0.8593, 0, 0.5074], ["Al", "2a", 0.914, 0, 0.3595], ["Al", "2a", 0.9869, 0, 0.8001], ["Al", "2a", 0.9922, 0, 0.6408]], "relaxed_in": "r²SCAN", "starting_structure": "a guess, made by putting other elements into another crystal's structure, and relaxing or resizing it with learned potentials"}, "ground_state": {"method": "r²SCAN", "program": "dft", "energy_above_hull_meV_per_atom": 23, "magnetic_order": "none"}, "notes_on_the_results": {"notes": ["At Al7, a coarser mesh of k-points changes the gradient by 15%.", "At Al8, a coarser mesh of k-points changes the gradient by 7%.", "At Al18, a coarser mesh of k-points changes the gradient by 8%.", "At Al19, a coarser mesh of k-points changes the gradient by 8%.", "By Löwdin's projections, Al13's p orbital along the axis of Vzz holds 0.73 electrons, and the two across it 0.64 each on average; Al17's p orbital along the axis of Vzz holds 0.67 electrons, and the two across it 0.74 each on average; Al9's p orbital along the axis of Vzz holds 0.67 electrons, and the two across it 0.74 each on average. These counts move charge from anions to cations, so they compare only between sites with like neighbours, and to about 0.03 electron. In our tests an imbalance of under 0.2 electron followed the gradient poorly.", "At La1, La2, La3, Y1, Y2 and Y3, a coarser mesh of k-points may change the gradient by up to a quarter, or by 0.04 × 10²¹ V/m² where it is small.", "Where the asymmetry is near 1, Vzz's sign and axis say little."]}, "run_times": {"this_property": ["r²SCAN single point with electric field gradients, 2 runs (28 atoms): 21 s (120 k-points) and 31 s (192 k-points) on 16 vCPUs (AMD EPYC).", "r²SCAN single point (28 atoms, 180 k-points): 58 s on 16 vCPUs (AMD EPYC).", "Together these used 29 vCPU-minutes."]}}